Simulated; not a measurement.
{"formula": "CuInSe2", "space_group": "P3m1", "property": "lattice thermal conductivity", "of": {"temperature_K": 300}, "method": {"name": "the phonons' Boltzmann equation with three-phonon, four-phonon and isotope scattering but none by electrons, and wave-like tunnelling between branches, on forces from r²SCAN+rVV10", "program": "The DFT code, phono3py 4.13 and FourPhonon 1.3, with our own scripts for the force constants", "known_error": "In our test on six metals, against the lattice's part in published calculations that have the electrons' scattering, three came within 15% and three were about 2 to 4 times too high, and four carbides and nitrides that we checked for their high values were 4 to 9 times too high."}, "notes": ["The crystal is taken as perfectly ordered, and any mixing of its elements on one kind of site, as in a solid solution, would usually lower the conductivity, and greatly if their masses differ widely.", "The conductivity is a mean over directions, for the perfect lattice as it is at 0 K, whether or not that survives to this temperature.", "The force constants were fitted to the forces in 150 randomly displaced supercells, without the long-range forces of Born charges, which need a gap.", "The strongest bonds set the cubic forces' share, which says little of a loosely held atom.", "The carriers' medians are weighted by the heat that each mode carries, and that of the free path needn't be the product of the other two. These medians follow whichever modes still carry the heat, so more scattering can raise them.", "Branches are counted from the lowest at each wavevector.", "The phonons' mesh has 3,971 wavevectors, and a listed mode's share of the heat is that of all its equivalent wavevectors together. The modes nearest Γ also stand for the longer waves that the mesh misses, so their shares, and those of the lowest frequencies, depend on the mesh. The four-phonon rates are sampled at random, so the lifetime and share of a mode that is scattered mostly that way can be far off.", "Tunnelling between branches is in the conductivity, and is left out of the shares of the heat and of the medians.", "An element's sites are numbered in the order in which the structure lists them.", "The heat capacity and the diffusivity too are the vibrations' alone.", "The supercells' electrons are smeared by 0.2 eV, which weakens any anomaly that comes from the Fermi surface.", "Wavevectors q are in the reciprocal axes of the conventional cell.", "The remaining notes are on the crystal's structure and ground state.", "r²SCAN+rVV10 puts Cu's and Ag's filled d levels too high, so such a compound's gap is typically 0.6 to 1.1 eV too narrow, and can close."], "values": {"conductivity_W_per_m_K": 4.2, "conductivity_by_axis_W_per_m_K": {"a": 5.0, "b": 5.0, "c": 2.6}, "isotopically_pure_conductivity_W_per_m_K": 4.2, "conductivity_in_100_nm_grains_W_per_m_K": 2.5, "conductivity_by_axis_within_one_100_nm_grain_W_per_m_K": {"a": 3.0, "b": 3.0, "c": 1.5}, "frequency_below_which_heat_is_carried_in_100_nm_grains_cm-1": {"50%": 41, "90%": 72}, "percent_of_heat_by_the_lowest_three_branches_in_100_nm_grains": 69, "lattice_thermal_diffusivity_mm2_per_s": 2.6, "isochoric_heat_capacity_MJ_per_m3_K": 1.64, "heat_carriers": {"median_free_path_nm": 56, "median_speed_km_per_s": 1.7, "median_lifetime_ps": 33, "percent_of_heat_capacity_that_carries_half_the_heat": 1.1}, "frequency_below_which_heat_is_carried_cm-1": {"50%": 32, "90%": 62}, "percent_of_heat_by_frequency_cm-1": {"0 to 10": 6, "10 to 20": 22, "20 to 30": 18, "30 to 40": 19, "40 to 50": 14, "50 to 60": 9, "60 to 70": 5, "70 to 80": 3, "over 80": 4}, "percent_of_heat_by_branch": {"1": 27, "2": 33, "3": 18, "4": 12, "5": 6, "6": 1, "7 to 12": 1}, "modes_that_carry_the_most_heat": [{"branch": 3, "at": "q = (1/19, 0, 0)", "equivalent_wavevectors": 6, "frequency_cm-1": 20, "speed_km_per_s": 3.9, "lifetime_ps": 150, "percent_of_heat": 6.6}, {"branch": 2, "at": "q = (1/19, 0, 0)", "equivalent_wavevectors": 6, "frequency_cm-1": 9, "speed_km_per_s": 1.8, "lifetime_ps": 370, "percent_of_heat": 3.6}, {"branch": 1, "at": "q = (1/19, 0, 0)", "equivalent_wavevectors": 6, "frequency_cm-1": 7, "speed_km_per_s": 1.5, "lifetime_ps": 240, "percent_of_heat": 1.7}, {"branch": 1, "at": "q = (1/19, 1/19, 1/11)", "equivalent_wavevectors": 12, "frequency_cm-1": 17, "speed_km_per_s": 1.8, "lifetime_ps": 120, "percent_of_heat": 1.6}, {"branch": 2, "at": "q = (1/19, 0, 1/11)", "equivalent_wavevectors": 6, "frequency_cm-1": 15, "speed_km_per_s": 2.2, "lifetime_ps": 130, "percent_of_heat": 1.6}, {"branch": 1, "at": "q = (0, 1/19, 1/11)", "equivalent_wavevectors": 6, "frequency_cm-1": 11, "speed_km_per_s": 1.7, "lifetime_ps": 230, "percent_of_heat": 1.6}, {"branch": 2, "at": "q = (0, 1/19, 1/11)", "equivalent_wavevectors": 6, "frequency_cm-1": 15, "speed_km_per_s": 2.2, "lifetime_ps": 120, "percent_of_heat": 1.6}, {"branch": 2, "at": "q = (1/19, 1/19, 0)", "equivalent_wavevectors": 6, "frequency_cm-1": 16, "speed_km_per_s": 1.9, "lifetime_ps": 180, "percent_of_heat": 1.4}], "heat_capacity_weighted_anharmonic_linewidth_percent_of_frequency": 3.9, "cubic_forces_at_classical_thermal_displacements_percent_of_harmonic": 24, "four_phonon_percent_of_heat_carrying_phonons_scattering": 23, "tunnelling_percent_of_conductivity": 2}, "measured": ["Measured on CuInSe2 (chalcopyrite, I-42d): thermal conductivity 3.7 W/(m K) (300 K).", "Measured on CuInSe2 (I-42d): thermal conductivity 0.086 W/(cm K) (273 K).", "Measured on CuInSe2 (chalcopyrite, I-42d): thermal conductivity 0.086 W/(cm K).", "Measured on CuInSe2 (I-42d): thermal conductivity 5 W/(m K) (polycrystal, 295 K, less the electrons' part, laser flash).", "Measured on CuInSe2 (I-42d): thermal conductivity 3.7 W/(m K) (298 K)."], "structure": {"cell": {"a": 4.074, "c": 6.74}, "sites": [["Cu", "1a", 0, 0, 0], ["In", "1b", "1/3", "2/3", 0.4433], ["Se", "1a", 0, 0, 0.6289], ["Se", "1b", "1/3", "2/3", 0.0683]], "relaxed_in": "r²SCAN+rVV10", "starting_structure": "a calculated one from the Alexandria database"}, "ground_state": {"method": "r²SCAN+rVV10", "program": "dft", "energy_above_hull_meV_per_atom": 67, "magnetic_order": "none"}, "notes_on_the_results": {"notes": ["In r²SCAN+rVV10 the crystal has no gap, or one of under 0.1 eV. Heat that electrons carry, which is most of a good metal's, is left out, and so is their scattering of phonons. In our test, InAs, InSb and black phosphorus, whose calculated gaps are under 0.1 eV, came within 13% of their measured conductivities. Cu, TiC and θ-TaN came within 15% of the lattice's part in published calculations that have that scattering, but W was 4 times as high. Al was about 2 to 3.5 times as high as published even without it. TiN, HfN, TaC and NbC, which were checked for their high values, were 4 to 9 times as high as published lattice parts.", "The conductivity would be 34% higher without four-phonon scattering, and 3% lower in the relaxation-time approximation.", "Our own correction for the longest sound waves, which phono3py's mesh samples poorly, gives 10% of the conductivity.", "The grains' walls are taken to scatter every phonon. The conductivity in grains includes 0.08 W/(m K) of tunnelling, which was calculated again with the walls' scattering added to the modes' widths. The values by axis within one grain include tunnelling.", "By the fitted force constants, the lowest optical mode at Γ is 32 cm⁻¹, moving the atoms mostly perpendicular to c, with 44% of its kinetic energy on Se (30% on Se2 and 14% on Se1), 29% on In and 27% on Cu; and the lowest mode of the waves that double the cell, at A, is 25 cm⁻¹, moving the atoms mostly perpendicular to c, with 47% of its kinetic energy on Se (31% on Se2 and 16% on Se1), 26% on In and 26% on Cu. Under 40 cm⁻¹ the fit can be off by tens of cm⁻¹, and can hide a weak instability. A mode can be low because its atoms are heavy, so these shares needn't show which atom is held most loosely.", "A separate calculation of its harmonic spectrum, by frozen waves, found no imaginary mode at its own wavevectors.", "The remaining notes are on the crystal's structure and ground state.", "The crystal lies 67 meV per atom above another structure of this formula, a measured one (COD 1563481) in space group I-42d."]}, "run_times": {"this_property": ["Drawing of randomly displaced supercells: 1 s on 4 vCPUs (Intel Xeon).", "r²SCAN+rVV10 single point, 154 runs: from 10 s (16 atoms, 36 k-points) to 55 s (32 atoms, 80 k-points) on 16 vCPUs, summing to 57 min.", "phono3py and FourPhonon, phonon Boltzmann transport with three-phonon scattering and randomly sampled four-phonon processes, after a fit of force constants to given forces (4 atoms, 3,971 three-phonon q-points): 5.2 min on 16 vCPUs (AMD EPYC).", "Together these used 17 vCPU-hours."]}}